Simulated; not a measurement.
{"formula": "Cs2RbNp3O12", "space_group": "R-3m", "property": "spin–orbit splittings at the band edges", "method": {"name": "r²SCAN with spin–orbit coupling", "program": "dft", "known_error": "In our tests on 11 semiconductors with no atom heavier than tellurium, r²SCAN's split-off energies were typically 5% under the measured ones (in Carrier and Wei, arXiv:cond-mat/0403409), while its gaps are usually too narrow, and its spin splittings have had only one test against measurement (Sakano et al., arXiv:1205.3005)."}, "notes": ["The bands, and so the gap, were made self-consistent with spin–orbit coupling, with no atom moved.", "The crystal has an inversion, which with time reversal keeps every level twofold, so no band's spins are split.", "Coordinates of k are in the reciprocal axes of the conventional cell.", "The remaining notes are on the crystal's structure and ground state.", "Where empty 5f levels set the gap, that in r²SCAN can be far narrower than a hybrid functional's, and we haven't tested it against measurement.", "With spin–orbit coupling a gap in r²SCAN is usually too narrow, so it needn't be nearer the real one than the gap without."], "values": {"r²SCAN_gap_without_the_coupling_eV": 1.2, "r²SCAN_gap_with_the_coupling_eV": 0.79, "valence_top_at": "zone-boundary point k = (0, 0, 1.5)", "conduction_bottom_at": "zone-boundary point k = (0, 0, 1.5)", "valence_spin_splitting_meV": 0, "valence_spin_splitting_coefficient_α_eV_Å": 0, "conduction_spin_splitting_meV": 0, "conduction_spin_splitting_coefficient_α_eV_Å": 0}, "structure": {"cell": {"a": 8.02, "c": 18.553}, "sites": [["Cs", "6c", 0, 0, 0.3933], ["Rb", "3a", 0, 0, 0], ["Np", "9d", 0.5, 0, 0.5], ["O", "18h", 0.1271, 0.8729, 0.1485], ["O", "18h", 0.1402, 0.8598, 0.7377]], "relaxed_in": "r²SCAN", "starting_structure": "a calculated one from the Alexandria database"}, "ground_state": {"method": "r²SCAN", "program": "dft", "energy_above_hull_meV_per_atom": 22, "magnetic_order": "none"}, "notes_on_the_results": {"notes": ["Without the coupling, neither edge is a threefold level that lies clear of the other bands, so no split-off energy is given."]}, "run_times": {"this_property": ["r²SCAN+SOC single point with band energies (18 atoms, 3×3×3 k-mesh, with a search for the band edges over many further k-points): 1.8 min on 16 vCPUs (AMD EPYC)."]}}